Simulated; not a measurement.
{"property": "hyperfine couplings of a paramagnetic defect, as ESR and ENDOR would see them", "host": "wurtzite AlN", "formula": "AlN", "defect": "Mo on a site of Al", "symbol": "Mo_Al", "charge": 1, "spin_S": "1", "method": "Every coupling is calculated by DFT, and not measured, in the plane-wave PAW program VASP 6.6.1 (a patched build), with the tensors as in Szász, Hornos, Marsman and Gali (Phys. Rev. B 88, 075202). Each is under its method's name: the screened hybrid HSE06; DD-PBE0, an unscreened hybrid with a share of 1/ε∞ = 0.236 of exact exchange (with ε∞ from r²SCAN in our DFT code); the meta-GGA r²SCAN; or the GGA PBEsol. With less exact exchange a trapped carrier tends to spread further. The cell has 160 sites, on r²SCAN's lattice from our DFT code, with the Γ point alone, a cutoff of 400 eV and the PAW files Al_GW, Mo_sv_GW and N. The starting structure and the spin came from an earlier search over sites, shapes and spins, in r²SCAN and HSE06 in our DFT code. HSE06 relaxed it at that spin, aiming at forces under 0.05 eV/Å. Each method was then made self-consistent at that one structure and spin, from HSE06's orbitals. To show the one k-point's error, which is probably smaller in the hybrids, PBEsol was also run on a 2×2×2 Monkhorst–Pack mesh. The contact term includes VASP's perturbative term for the core's polarisation at Mo and N, which VASP finds with a GGA's potential in every method. It leaves out the frozen core's polarisation at Al. No zero-field splitting is given, since this method can't give one for spins on heavier atoms or on separate anions. The calculation is scalar-relativistic, with no spin–orbit coupling, and so has no g shift and no orbital term. It has no vibrations either. Nuclear spins, moments and abundances are from EasySpin's table, after Stone (IAEA INDC(NDS)-0658 and 0650).", "lab_check": "For transition-metal guests' own nuclei, the method missed its check against 28 measured couplings: HSE06's median error in a coupling's size was 39%, with 8 within 30%. DD-PBE0's was 39%, r²SCAN's 51% and PBEsol's 48%. Even the 16 d³ and d⁵ ions of V to Fe, which have little orbital moment, were all too small in size in HSE06, by 30 to 57%. The 5 d⁷ and d⁸ ions of Co, Ni and Cu, whose orbital term is left out, were all too large, by 15 to 216%. For nuclei other than transition-metal guests' own, the method passed its check against 73 measured couplings of 45 centres: HSE06's median error in a coupling's size was 7%, with 65 within 30%. DD-PBE0's was 7%, r²SCAN's 10% and PBEsol's 19%. HSE06's median error in 16 measured quadrupole couplings' sizes was 8%, and 58 of 71 centres had the point group of their source's model. Signs weren't checked, and many of the measured values were read from abstracts or from others' tables. Another 8 measured centres have no finished calculation.", "known_error": "In tests in HSE06 on a few centres, the largest coupling of the atom with the most spin changed by up to 7% in a cell twice as large (5 centres, in SiC, AlN, Si₃N₄ and HfO₂), by up to 3% with a higher cutoff and finer grids (9 centres), and by under 1% when relaxed further (10). In the first two of those tests, weaker couplings changed by up to 11% and 6%. All of those were at the Γ point. For five more centres in smaller cells of InGaZnO₄, In₂O₃ and ZnO, three of them at a mean-value point, the higher cutoff and finer grids changed none by over 4%. In narrower gaps the spin reaches further, and the errors are larger: for Se⁺ in Si, in PBEsol, 512 sites on a mesh changed the nearest Si's coupling by about 20%, and a weaker one by over a factor of two. Each PAW file was tested on a few small radicals or free ions, against all-electron X2C in PySCF in the same functional, with the coupling's operator by our own code. Each isotope below has VASP's error in a for the worst test with s-like spin, and for the worst with pure p or d spin, whose a comes from polarisation alone, where there was such a test. Those errors are percentages of the all-electron HSE06 value, and a positive one lies on the side away from zero. With p or d spin, much of r²SCAN's and PBEsol's difference from HSE06 in a is this error in the core's treatment, so b and the atoms' spins compare the functionals more fairly. The field gradients weren't tested in that way. Quadrupole couplings of B, Zn, Ga, Ge and In may be somewhat off. Searching 47 defects again, with three times the random moves, found a state that was over 0.1 eV lower at 5 of their 154 stable charges (3%), all in oxides.", "definitions": "Couplings are for H = S·A·I, with the state's whole spin S, and include the sign of the isotope's magnetic moment. The isotropic part a is the contact term. The axial part b is half of the dipolar principal value of largest size, so an axial tensor has a + 2b along its axis and a − b across it. At g = 2, 28.0 MHz splits a line by 1 mT. Vzz is the electric field gradient's principal value of largest size, and η is |Vxx − Vyy|/|Vzz|. In the methods other than HSE06, b and Vzz are from the principal values whose axes lie nearest to HSE06's. An atom's spin is the net spin, in electrons, of all the space that is nearer to it than to any other atom, so a vacancy's is shared among its neighbours. The parts by angular momentum are those within its PAW sphere, which misses much of a diffuse orbital and can take in some of a neighbour's. Places are in Å from the defect's middle. They and the axes are in the Cartesian frame of the primitive cell below. A small v is a vacancy.", "notes": ["Spin lies in the d shell of Mo. Except in high-spin d⁵ and octahedral d³, the missing orbital term can change its couplings by up to a factor of three, or even their sign.", "The quadrupole coupling of Al may be somewhat too small, through its PAW file."], "structure_in_HSE06": {"in_words": "One Mo lies on a 4-fold site of Al, with 4 N at 1.96 to 2.06 Å.", "atoms_as_element_x_y_z_spin": ["Mo 0.00 0.00 0.00 1.57", "N -1.65 -0.96 -0.45 0.07", "N 1.66 -0.96 -0.45 0.07", "N 0.00 1.91 -0.45 0.07", "N 0.00 0.00 2.06 0.08"]}, "spin_on_all_atoms_by_element": {"HSE06": {"Al": 0.12, "Mo": 1.56, "N": 0.32}, "DD-PBE0": {"Al": 0.12, "Mo": 1.56, "N": 0.32}, "r²SCAN": {"Al": 0.13, "Mo": 1.53, "N": 0.34}, "PBEsol": {"Al": 0.16, "Mo": 1.44, "N": 0.4}, "PBEsol on the mesh": {"Al": 0.16, "Mo": 1.44, "N": 0.4}}, "isotopes": {"⁹⁵Mo": {"I": "5/2", "γ/2π_MHz/T": -2.788, "Q_barn": -0.022, "natural_abundance_percent": 15.92, "tests_on_radicals": {"with pure d spin": {"all_electron_a_in_HSE06_MHz": 182, "VASP's_error_percent": {"HSE06": -7, "r²SCAN": -14, "PBEsol": -7}}}}, "²⁷Al": {"I": "5/2", "γ/2π_MHz/T": 11.103, "Q_barn": 0.1466, "natural_abundance_percent": 100.0, "tests_on_radicals": {"with s-like spin": {"all_electron_a_in_HSE06_MHz": 640, "VASP's_error_percent": {"HSE06": -1, "r²SCAN": -5, "PBEsol": 0}}, "with pure p spin": {"all_electron_a_in_HSE06_MHz": -118, "VASP's_error_percent": {"HSE06": 4, "r²SCAN": 11, "PBEsol": -4}}, "VASP's_error_in_b_in_HSE06_percent": 0}}, "¹⁴N": {"I": "1", "γ/2π_MHz/T": 3.078, "Q_barn": 0.02044, "natural_abundance_percent": 99.632, "tests_on_radicals": {"with s-like spin": {"all_electron_a_in_HSE06_MHz": 127, "VASP's_error_percent": {"HSE06": 2, "r²SCAN": 13, "PBEsol": 5}}, "with pure p spin": {"all_electron_a_in_HSE06_MHz": 26.2, "VASP's_error_percent": {"HSE06": 6, "r²SCAN": 67, "PBEsol": 22}}, "VASP's_error_in_b_in_HSE06_percent": 3}}}, "about_the_shells": "No symmetry was imposed on the runs. The approximate point group has those of the crystal's operations that keep the nearby atoms within 0.07 Å (0.2 Å in a flexible network, if its bonds match), and the main spins and their couplings within 15%, in HSE06 or on a mesh if one was run. Spins and tensors are averaged over it, since the supercell and its k-point often have less symmetry than the defect. Where they split like nuclei by more than that, the group found is too low. A shell is the nuclei of one element that lie about as far from the defect's middle and whose principal values match within about 5% of the largest, by symmetry or by chance. Its values are their mean, and its place, neighbours and axis are those of one of them. Only the defect's own atoms, those with the most spin and the most strongly coupled are given, and none that lies nearly as close to the defect's image in the next cell. The values are for one frozen structure, whose spin can be gathered on fewer atoms than ESR finds. A real centre that hops or tunnels between like distortions shows their average, and one on another of the host's sites may differ.", "approximate_point_group": "C3v", "shells": [{"nucleus": "⁹⁵Mo", "count": 1, "role": "the defect's own and the one with the most spin in HSE06", "place_Å": "0.00 0.00 0.00", "neighbours": "4 N at 1.96 to 2.06 Å", "spin_on_each_atom": {"HSE06": 1.565, "DD-PBE0": 1.56, "r²SCAN": 1.527, "PBEsol": 1.44, "PBEsol on the mesh": 1.439}, "spin_in_its_sphere_in_HSE06": {"s": 0.007, "p": -0.006, "d": 1.395}, "isotropic_a_MHz": {"HSE06": 73.8, "DD-PBE0": 76.1, "r²SCAN": 66.0, "PBEsol": 50.4, "PBEsol on the mesh": 50.2}, "core's_part_of_a_in_HSE06_MHz": 16.3, "axial_b_MHz": {"HSE06": -8.94, "DD-PBE0": -8.93, "r²SCAN": -8.14, "PBEsol": -8.74, "PBEsol on the mesh": -8.8}, "principal_values_in_HSE06_MHz": [82.7, 82.7, 55.9], "axis_of_b_in_HSE06": "0.00 0.00 1.00", "quadrupole_coupling_eQVzz/h_MHz": {"HSE06": 0.03, "DD-PBE0": 0.02, "r²SCAN": -0.17, "PBEsol": -0.02, "PBEsol on the mesh": 0.0}}, {"nucleus": "²⁷Al", "count": 3, "place_Å": "-1.60 -0.93 -2.37", "from_the_nearest_atom_with_the_most_spin_Å": 3.0, "neighbours": "4 N at 1.86 to 1.92 Å", "spin_on_each_atom": {"HSE06": 0.01, "DD-PBE0": 0.01, "r²SCAN": 0.011, "PBEsol": 0.013, "PBEsol on the mesh": 0.013}, "spin_in_its_sphere_in_HSE06": {"s": 0.003, "p": 0.003, "d": 0.002}, "isotropic_a_MHz": {"HSE06": 15.2, "DD-PBE0": 15.4, "r²SCAN": 16.4, "PBEsol": 18.3, "PBEsol on the mesh": 18.1}, "axial_b_MHz": {"HSE06": 1.03, "DD-PBE0": 1.04, "r²SCAN": 1.02, "PBEsol": 1.05, "PBEsol on the mesh": 1.06}, "principal_values_in_HSE06_MHz": [17.2, 14.4, 13.8], "axis_of_b_in_HSE06": "0.15 0.09 0.99", "quadrupole_coupling_eQVzz/h_MHz": {"HSE06": 5.96, "DD-PBE0": 5.97, "r²SCAN": 5.8, "PBEsol": 5.89, "PBEsol on the mesh": 5.85}, "η_in_HSE06": 0.68}, {"nucleus": "²⁷Al", "count": 6, "place_Å": "1.59 2.74 0.19", "from_the_nearest_atom_with_the_most_spin_Å": 3.18, "neighbours": "4 N at 1.87 to 1.91 Å", "spin_on_each_atom": {"HSE06": 0.009, "DD-PBE0": 0.009, "r²SCAN": 0.01, "PBEsol": 0.011, "PBEsol on the mesh": 0.011}, "spin_in_its_sphere_in_HSE06": {"s": 0.002, "p": 0.004, "d": 0.001}, "isotropic_a_MHz": {"HSE06": 9.8, "DD-PBE0": 9.9, "r²SCAN": 11.0, "PBEsol": 11.4, "PBEsol on the mesh": 10.8}, "axial_b_MHz": {"HSE06": 1.02, "DD-PBE0": 1.02, "r²SCAN": 1.03, "PBEsol": 1.05, "PBEsol on the mesh": 1.06}, "principal_values_in_HSE06_MHz": [11.8, 8.93, 8.63], "axis_of_b_in_HSE06": "0.79 0.59 0.18", "quadrupole_coupling_eQVzz/h_MHz": {"HSE06": 3.65, "DD-PBE0": 3.66, "r²SCAN": 3.51, "PBEsol": 3.61, "PBEsol on the mesh": 3.6}, "η_in_HSE06": 0.87}, {"nucleus": "²⁷Al", "count": 3, "place_Å": "1.57 -0.91 2.67", "from_the_nearest_atom_with_the_most_spin_Å": 3.22, "neighbours": "4 N at 1.89 to 1.91 Å", "spin_on_each_atom": {"HSE06": 0.01, "DD-PBE0": 0.01, "r²SCAN": 0.01, "PBEsol": 0.013, "PBEsol on the mesh": 0.013}, "spin_in_its_sphere_in_HSE06": {"s": 0.002, "p": 0.004, "d": 0.001}, "isotropic_a_MHz": {"HSE06": 7.74, "DD-PBE0": 7.86, "r²SCAN": 8.57, "PBEsol": 9.04, "PBEsol on the mesh": 9.15}, "axial_b_MHz": {"HSE06": 0.96, "DD-PBE0": 0.97, "r²SCAN": 0.97, "PBEsol": 1.04, "PBEsol on the mesh": 1.04}, "principal_values_in_HSE06_MHz": [9.67, 6.91, 6.64], "axis_of_b_in_HSE06": "0.81 -0.47 0.35", "quadrupole_coupling_eQVzz/h_MHz": {"HSE06": 1.92, "DD-PBE0": 1.93, "r²SCAN": 1.89, "PBEsol": 2.02, "PBEsol on the mesh": 2.01}, "η_in_HSE06": 0.73}, {"nucleus": "¹⁴N", "count": 1, "place_Å": "0.00 0.00 2.06", "from_the_nearest_atom_with_the_most_spin_Å": 2.06, "neighbours": "3 Al at 1.91 Å and 1 Mo at 2.06 Å", "spin_on_each_atom": {"HSE06": 0.081, "DD-PBE0": 0.082, "r²SCAN": 0.088, "PBEsol": 0.097, "PBEsol on the mesh": 0.098}, "spin_in_its_sphere_in_HSE06": {"s": -0.001, "p": 0.025}, "isotropic_a_MHz": {"HSE06": -2.17, "DD-PBE0": -2.17, "r²SCAN": 0.29, "PBEsol": -2.24, "PBEsol on the mesh": -2.24}, "core's_part_of_a_in_HSE06_MHz": -1.14, "axial_b_MHz": {"HSE06": -1.18, "DD-PBE0": -1.18, "r²SCAN": -1.08, "PBEsol": -1.15, "PBEsol on the mesh": -1.15}, "principal_values_in_HSE06_MHz": [-4.54, -0.99, -0.99], "axis_of_b_in_HSE06": "0.00 0.00 1.00", "quadrupole_coupling_eQVzz/h_MHz": {"HSE06": 0.79, "DD-PBE0": 0.79, "r²SCAN": 0.8, "PBEsol": 0.74, "PBEsol on the mesh": 0.73}, "η_in_HSE06": 0.0}, {"nucleus": "¹⁴N", "count": 3, "place_Å": "-1.65 -0.96 -0.45", "from_the_nearest_atom_with_the_most_spin_Å": 1.96, "neighbours": "3 Al at 1.90 to 1.92 Å and 1 Mo at 1.96 Å", "spin_on_each_atom": {"HSE06": 0.069, "DD-PBE0": 0.07, "r²SCAN": 0.074, "PBEsol": 0.083, "PBEsol on the mesh": 0.083}, "spin_in_its_sphere_in_HSE06": {"s": -0.001, "p": 0.019}, "isotropic_a_MHz": {"HSE06": -1.84, "DD-PBE0": -1.84, "r²SCAN": 0.17, "PBEsol": -1.75, "PBEsol on the mesh": -1.75}, "core's_part_of_a_in_HSE06_MHz": -0.91, "axial_b_MHz": {"HSE06": 1.31, "DD-PBE0": 1.31, "r²SCAN": 1.29, "PBEsol": 1.32, "PBEsol on the mesh": 1.32}, "principal_values_in_HSE06_MHz": [-4.02, -2.28, 0.79], "axis_of_b_in_HSE06": "-0.26 -0.15 0.95", "quadrupole_coupling_eQVzz/h_MHz": {"HSE06": -0.48, "DD-PBE0": -0.48, "r²SCAN": -0.5, "PBEsol": -0.44, "PBEsol on the mesh": -0.44}, "η_in_HSE06": 0.53}, {"nucleus": "¹⁴N", "count": 6, "place_Å": "-1.56 -2.71 -2.91", "from_the_nearest_atom_with_the_most_spin_Å": 4.27, "neighbours": "4 Al at 1.87 to 1.90 Å", "spin_on_each_atom": {"HSE06": 0.002, "DD-PBE0": 0.002, "r²SCAN": 0.002, "PBEsol": 0.002, "PBEsol on the mesh": 0.002}, "spin_in_its_sphere_in_HSE06": {"p": 0.001}, "isotropic_a_MHz": {"HSE06": 0.37, "DD-PBE0": 0.38, "r²SCAN": 0.43, "PBEsol": 0.47, "PBEsol on the mesh": 0.47}, "core's_part_of_a_in_HSE06_MHz": -0.03, "axial_b_MHz": {"HSE06": 0.1, "DD-PBE0": 0.1, "r²SCAN": 0.1, "PBEsol": 0.11, "PBEsol on the mesh": 0.11}, "principal_values_in_HSE06_MHz": [0.57, 0.28, 0.26], "axis_of_b_in_HSE06": "0.15 0.71 0.69", "quadrupole_coupling_eQVzz/h_MHz": {"HSE06": -0.07, "DD-PBE0": -0.07, "r²SCAN": -0.08, "PBEsol": -0.06, "PBEsol on the mesh": -0.07}}], "agreement_between_methods": {"about": "Each is against HSE06. The overlap is 1 − Σ|s − s′|/Σ(|s| + |s′|) over all atoms, and is 1 where their spins are the same. The counts and the mean are over the shells above that have a principal value of 5 MHz or more in HSE06, and the mean is of the changes' sizes, in the principal value whose axis lies nearest to that of HSE06's largest. DD-PBE0 has nearly HSE06's share of exact exchange in this host, so their agreement is little test.", "DD-PBE0": {"overlap_of_the_atoms'_spins": 1.0, "shells_with_the_same_sign_of_a": "4 of 4", "same_strongest_shell": true, "mean_change_in_the_largest_principal_value_percent": 2}, "r²SCAN": {"overlap_of_the_atoms'_spins": 0.98, "shells_with_the_same_sign_of_a": "4 of 4", "same_strongest_shell": true, "mean_change_in_the_largest_principal_value_percent": 9}, "PBEsol": {"overlap_of_the_atoms'_spins": 0.94, "shells_with_the_same_sign_of_a": "4 of 4", "same_strongest_shell": true, "mean_change_in_the_largest_principal_value_percent": 19}}, "host_crystal": {"space_group": "P6_3mc", "primitive_cell_Å": ["3.1071 0.0000 0.0000", "-1.5536 2.6908 0.0000", "0.0000 0.0000 4.9789"], "supercell_matrix": [[-4, 0, 0], [1, -2, 2], [2, 5, 0]], "nearest_image_Å": 12.4}, "run_times": ["a rough start in PBEsol or PBEsol+U, an HSE06 relaxation, and the couplings in HSE06 and then in the three other methods, and in PBEsol on a mesh, in VASP (160 atoms): 3,590 s on 16 vCPUs (AMD EPYC)."]}